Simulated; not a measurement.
{"formula": "Fe3Sn2", "space_group": "R-3m", "property": "sound speeds, the Debye temperature, and rough estimates of the thermal conductivity", "method": {"name": "Christoffel's equation for sound, starting from the crystal as relaxed in optB88-vdW", "program": "VASP 6.6.1", "run_in": "optB88-vdW", "by_quantity": ["Debye temperature, longitudinal speed of sound, transverse speed of sound: optB88-vdW, from the elastic constants"], "in_general": "The elastic constants, from strained cells in the ground state's own method, give the speeds and the Debye temperature. Cahill's model gives the conductivity of a glass, and Slack's formula a rough one for the crystal, with no scattering calculated and the anharmonicity guessed from Poisson's ratio. In our test on 51 measured crystals, with r²SCAN's elastic constants, Slack's was typically off by a factor of 2.6, either way. The ground state's own program gives the stresses. Our own scripts fit the elastic constants to them, and apply the published formulas."}, "values": {"longitudinal_sound_speed_of_a_polycrystal_in_km/s": 4.67, "shear_sound_speed_of_a_polycrystal_in_km/s": 2.59, "Debye_mean_of_the_sound_speeds_in_km/s": 2.88, "highest_sound_speed_in_any_direction_in_km/s": 4.89, "lowest_sound_speed_in_any_direction_in_km/s": 2.36, "acoustic_impedance_of_a_polycrystal_in_MRayl": 38.9, "Debye_temperature_from_the_elastic_constants_in_K": 339, "least_lattice_thermal_conductivity_at_300_K_by_Cahill's_model_in_W/(m_K)": 0.79, "lattice_thermal_conductivity_at_300_K_by_Slack's_formula_in_W/(m_K)": null}, "structure": {"cell": {"a": 5.325, "c": 19.766}, "sites": [["Fe", "18h", 0.1586, 0.8414, 0.4471], ["Sn", "6c", 0, 0, 0.1058], ["Sn", "6c", 0, 0, 0.3303]], "relaxed_in": "optB88-vdW", "starting_structure": "a calculated one from the Materials Project"}, "notes_on_the_results": {"notes": ["Sound, from the elastic constants by VASP's optB88-vdW: in a polycrystal 4.67 km/s lengthwise and 2.59 in shear, from a bulk modulus of 107 GPa, a shear modulus of 55.9 GPa and a density of 8.31 g/cm³. Its acoustic impedance is 38.9 MRayl.", "The three waves' speeds in km/s are 4.85, 2.70 and 2.36 along a; 4.60, 2.56 and 2.56 along c. Over all directions they range from 2.36 to 4.89.", "Debye temperature: 339 K, from a mean speed of 2.88 km/s, which is over the single crystal's directions and weights the slowest waves most.", "Cahill's model gives 0.79 W/(m K) at 300 K for the conductivity that its lattice would have as a glass, which is roughly the least that it could have.", "In optB88-vdW it is a metal, whose electrons carry and scatter heat, so Slack's estimate is left out."]}, "run_times": {"this_calculation": ["The learned potential PET-OMat, finite-difference Hessian to precondition DFT's relaxation, 5 runs (10 atoms): 8 to 9 s each on 4 vCPUs (Intel Xeon), summing to 43 s.", "VASP, optB88-vdW relaxation in a fixed cell for the elastic constants, 5 runs (10 atoms, 11×11×11 k-mesh, spin-polarised): from 35 min (2 steps) to 4.5 h (4 steps) on 16 vCPUs (AMD EPYC), summing to 16 h.", "Together these used 259 vCPU-hours."]}}